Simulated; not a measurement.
{"formula": "EuMn2GeN", "space_group": "Cmcm", "property": "Bader charges", "method": {"name": "r²SCAN, with Bader's analysis of the density", "program": "our DFT code", "known_error": "In our tests on over 100 crystals, our DFT code's and VASP's mean charges of an element differed by 0.01 e in the median, and by about 0.3 e at most, in perchlorates, where our DFT code's match a calculation with all the electrons."}, "notes": ["A Bader charge is not an oxidation state: in a salt it's usually smaller, and in an alloy it also counts how the atoms share the space.", "Our own script averages the atoms' charges, and gives any maximum of the density on a bond between two like atoms of a non-metal or metalloid to those atoms.", "Electrons between the atoms, as in an electride, count as an atom's unless the density has a maximum there.", "The remaining notes are on the crystal's structure and ground state.", "r²SCAN puts Eu's filled 4f levels too high, which narrows the gap of a compound of divalent Eu or closes it, and its volume can be 5% too small. It also binds trivalent Eu too weakly, by about 0.6 eV for each Eu atom beyond its usual error, in our test against measurement.", "r²SCAN can give a metal moments that are too large, or that the real one lacks, and can choose the wrong order.", "r²SCAN's large moments on Mn made several metals' volumes over 5% too large in our tests."], "caution": "The crystal's structure or ground state is in some doubt; see the notes after the results.", "values": {"mean_charges_e": {"Eu": 1.49, "Mn": 0.66, "Ge": -1.18, "N": -1.63}, "mean_basin_volumes_Å3": {"Eu": 17.6, "Mn": 13.0, "Ge": 21.9, "N": 14.1}}, "structure": {"cell": {"a": 3.741, "b": 11.432, "c": 7.456}, "sites": [["Eu", "4c", 0, 0.46, 0.25], ["Mn", "8f", 0, 0.1612, 0.0509], ["Ge", "4c", 0, 0.7342, 0.25], ["N", "4a", 0, 0, 0]], "relaxed_in": "r²SCAN", "starting_structure": "a guess, made by putting other elements into another crystal's structure, and relaxing or resizing it with learned potentials"}, "ground_state": {"method": "r²SCAN", "program": "our DFT code", "energy_above_hull_meV_per_atom": 0, "magnetic_order": "ferrimagnetic"}, "notes_on_the_results": {"notes": ["The remaining notes are on the crystal's structure and ground state.", "In its magnetic order, a distortion shifts atoms by up to 0.03 Å, which is averaged out in the structure that is given."]}, "run_times": {"this_property": ["Our DFT code, r²SCAN single point with Bader charges (10 atoms, 540 k-points, spin-polarised): 2.6 min on 16 vCPUs (Intel Xeon)."]}}